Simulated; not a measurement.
{"fragment": "Mo(CH2CHCH2)Cp(CO)2", "formula": "MoC10H10O2", "covered_by": "O*, 18 in the cell, or 10.8 a nm²", "abbreviations": {"Cp": "cyclopentadienyl, C5H5"}, "face": "Mo(321)", "about": "Part of a network of reactions for the thermal atomic layer deposition of Mo on itself. The slab was cut from the crystal at rev-vdW-DF2's lattice (a = 3.149 Å), and is 8.2 Å thick, with its lowest 45% of atoms held. It has narrow (110) terraces, between close-packed steps. In rev-vdW-DF2's tests of this slab with Cl, CO and an adatom, a finer k-mesh than the energies' moved an energy of adsorption by up to 0.02 eV (0.9%), a wider cell (where the site was the same) by 0.010 eV (0.5%), and more held layers by 0.007 eV (0.4%), where the percentages are of those energies' mean size.", "method": "Plane-wave PAW DFT in our DFT code. rev-vdW-DF2 made the structures and vibrations, from starts that learned potentials proposed, and r²SCAN+rVV10, optB88-vdW and RPBE are single points on those structures. optB88-vdW is close kin to rev-vdW-DF2, so their agreement shows little. RPBE has no dispersion, so it binds large fragments too weakly, to the slab and to each other. A star marks what is adsorbed. Energies are electronic, with no zero-point energy unless they say so. PET-MAD ran with D3 dispersion. The slab is Mo99, with its lowest 45 atoms held, in a cell of 1.67 nm² by 30 Å, with a dipole correction. Its k-mesh is 2×2 shifted for structures and 2×2 shifted for energies, which are extrapolated from a Gaussian smearing of 0.2 eV. Each energy had a search for lower electronic states. rev-vdW-DF2's also tested for a magnet, and the other methods have spin only where it found one. In a bond or a structure the slab's atoms are marked (s) and the layer's (l), and z is from the slab's highest atom under the layer alone. Atoms count as bonded within 1.22 times the sum of their covalent radii plus 0.1 Å, and hollows of different stacking aren't told apart. Wavenumbers are with the slab held still, so by the reduced mass the stretch of a bond to one of its atoms is too low, by up to about half where that atom is much the lighter. The layer is held still too, so the stretch of a heavy atom's bond to one of its light atoms can be several times too low. The layer's copies are spectators, and whatever the equation names is added to them. Every structure has that same count, which stay whole on the slab but are arranged anew, and its energy is taken against the layer alone, as its own search arranged it, which needn't be the lowest way. What is added can squeeze the spectators into the rest of a small cell, which can cost more than on a wide face at this coverage. Only a metal atom that is added, bare or in a complex, may bond to spectators, and not if one of its ligands is their like. Any other bond to one counts as another species, and so as another step. Whether such a layer would form, or last at a process's temperature, isn't tested here.", "the_layer_alone_in_rev-vdW-DF2": {"copies_by_their_bonds": {"O to 3 Mo": 18}}, "known_errors": ["Against 9 binding energies of H, O and small molecules on Ru, Rh and Ir, derived from measurements, the mean absolute error was 0.33 eV (29% of the mean size) in rev-vdW-DF2, 0.49 (43%) in r²SCAN+rVV10, 0.33 (29%) in optB88-vdW and 0.29 (25%) in RPBE. In rev-vdW-DF2, all of them were too strong. RPBE's error is mostly that of NH₃ and two alkanes, which it binds too weakly or not at all. In rev-vdW-DF2, 7 differences between them of over 0.2 eV (0.61 on average) were 25% off, and 100% had the right sign. So rev-vdW-DF2 missed our pass mark (0.2 eV and 25%, with differences under 50% off and 85% right in sign). Trends between faces are barely tested. No measured case had a halogen, a precursor or a large ligand, or was on Mo or a compound.", "In all 26 whole reactions that were checked against tabulated enthalpies (of metal halides, carbonyls and RuO₄), all four methods put the way from the gaseous precursor to the film too far uphill, by a mean 1.6 to 1.9 eV a molecule (47% to 57% of the mean size). Their spread doesn't show this error, and how it's shared among the steps is unknown.", "That check is of clean faces. Among spectators only two values were checked, water's binding among O on Ru and CO's barrier to burning among O on Rh (with 0.44 of a layer, against the measured 0.5), and the mean absolute error was 0.18 eV (20% of the mean size) in rev-vdW-DF2, 0.33 (37%) in r²SCAN+rVV10, 0.18 (21%) in optB88-vdW and 0.27 (30%) in RPBE. These are too few for a pass.", "A lower arrangement may exist. A fragment that is no step's reactant has seldom had such a start.", "Of 161 random states and tops on covered faces, a search twice as long from another seed found one lower by over 0.1 eV for 29 (18%), by 1.12 eV at most, and only a higher one for 25. It found one for 1 of the 2 that had none.", "In 14 random cases with no spin in the narrower cells, VASP's r²SCAN+rVV10 gave the saddles' heights over their two ends within 0.008 eV of this program's on average (1.0% of their mean size), and 0.04 eV at worst."], "search": "The learned potential PET-MAD relaxed 56 starts, and then 32 changes to the lowest. The starts brought the free molecule down onto the layer or into a hole in it, or took its poses from the clean face, so a lower form may lie behind a barrier. One more had DFT's state on the clean face, held while the spectators settled. Some were set aside, as it broke up (8 starts); two spectators came within bonding distance (1 start). Another learned potential relaxed the lowest again. DFT relaxed 5 of the proposed structures.", "reaction": "Mo(CH2CHCH2)Cp(CO)2(g) → Mo(CH2CHCH2)Cp(CO)2*", "its_energy_eV": {"covered": {"rev-vdW-DF2": -0.84, "r²SCAN+rVV10": -1.04, "optB88-vdW": -1.06, "RPBE": 0.29, "range": "1.35 eV, 167% of their mean size (0.22 eV without RPBE)", "signs": "differ, but only by RPBE's"}, "clean": {"rev-vdW-DF2": -5.69, "r²SCAN+rVV10": -6.36, "optB88-vdW": -5.18, "RPBE": -2.35}}, "rise_from_the_clean_face_eV": {"rev-vdW-DF2": 4.84, "r²SCAN+rVV10": 5.32, "optB88-vdW": 4.11, "RPBE": 2.65, "range": "2.67 eV, 63% of their mean size (1.21 eV without RPBE)", "signs": "agree"}, "in_rev-vdW-DF2": {"bonded": "O to 1 Mo", "bonded_on_the_clean_face": "Mo to 6 Mo; C to 3 Mo (×3); H to 1 Mo (×3); C to 1 Mo (×6); C to 2 Mo; O to 1 Mo (×2)", "bonds_to_the_slab_Å": {"O21–Mo(s)": [2.38]}, "own_bonds_Å": {"Mo1–C2": 2.35, "Mo1–C5": 2.23, "C2–C5": 1.42, "Mo1–C7": 2.34, "C5–C7": 1.42, "Mo1–C10": 2.41, "Mo1–C12": 2.39, "C10–C12": 1.42, "Mo1–C14": 2.35, "C12–C14": 1.42, "Mo1–C16": 2.32, "C14–C16": 1.43, "Mo1–C18": 2.36, "C10–C18": 1.42, "C16–C18": 1.43, "Mo1–C20": 1.91, "C20–O21": 1.19, "Mo1–C22": 1.96, "C22–O23": 1.16}, "bader_charge_e": 0.09, "bader_charges_e": {"Mo1": 1.37, "C2": -0.13, "C5": -0.12, "C7": -0.15, "C10": -0.12, "C12": -0.12, "C14": -0.12, "C16": -0.14, "C18": -0.12, "C20": 0.68, "O21": -1.17, "C22": 0.81, "O23": -1.13}, "work_function_eV": {"the_layer_alone": 5.27, "with_it": 4.73}, "wavenumbers_cm-1": "27 33 35 45 52 60 75 90 101 129 144 162 184 317 329 332 354 378 390 468 483 512 528 570 587 596 603 613 778 784 789 805 816 820 829 887 896 904 911 926 948 1000 1003 1008 1048 1050 1112 1187 1209 1245 1350 1354 1377 1415 1418 1450 1474 1766 1950 3042 3046 3062 3124 3131 3132 3138 3150 3151 3160", "to_the_nearest_spectators_Å": ["H15–O(l) 2.50", "H4–O(l) 2.52", "H13–O(l) 2.66"], "structure_Å": "Mo1 0.00 0.00 4.31; C2 -2.01 -0.30 3.13; H3 -2.29 -1.36 3.07; H4 -2.07 0.25 2.19; C5 -2.19 0.40 4.34; H6 -2.36 1.48 4.32; C7 -1.96 -0.26 5.57; H8 -2.01 0.30 6.50; H9 -2.21 -1.32 5.66; C10 0.54 2.24 5.03; H11 -0.08 2.77 5.75; C12 0.38 2.26 3.61; H13 -0.37 2.81 3.05; C14 1.38 1.42 3.04; H15 1.54 1.24 1.98; C16 2.15 0.86 4.11; H17 3.00 0.20 4.01; C18 1.62 1.37 5.34; H19 2.00 1.15 6.33; C20 0.17 -1.51 3.16; O21 0.30 -2.46 2.46; C22 0.34 -1.39 5.65; O23 0.57 -2.21 6.44; Mo(s) 0.53 -2.71 0.10; O(l) 3.30 0.61 0.32; O(l) -1.75 2.30 0.76; O(l) 0.55 3.64 0.70"}, "notes": ["Mo(CH2CHCH2)Cp(CO)2* is bound differently on the clean face (Mo to 6 Mo; C to 3 Mo (×3); H to 1 Mo (×3); C to 1 Mo (×6); C to 2 Mo; O to 1 Mo (×2)), so the two faces' values are of unlike states."], "doubts": ["Some of these results are doubtful; see the notes after them."], "notes_on_the_results": {"doubts": ["In rev-vdW-DF2 1 of 5 starts of Mo(CH2CHCH2)Cp(CO)2* didn't stay as they were. The lowest of those became Mo(CH2CHCH2)(CO)2* + (Cp)*, 2.06 eV above the given state, which may be short-lived.", "On PET-MAD 8 of 56 starts of Mo(CH2CHCH2)Cp(CO)2* broke up, so it may split where it reaches the slab, as most of those starts put it in a ready hole in the layer. Its state is only the lowest that stayed whole.", "Mo(CH2CHCH2)Cp(CO)2* on the clean face has a ring that lies on the slab, and holds its Mo by only one carbon, so it's well on the way to splitting.", "In rev-vdW-DF2 1 of 5 starts of Mo(CH2CHCH2)Cp(CO)2* on the clean face didn't stay as they were. The lowest of those became MoCp(CO)2* + CH2CHCH2*, 0.60 eV above the given state, which may be short-lived."]}, "run_times": ["a search for a fragment's layers with the learned potential PET-MAD (139 atoms): 3,742 s on 16 vCPUs (AMD EPYC).", "anneals by molecular dynamics, and relaxations with a learned potential, and not DFT (117 atoms): 138 s on one shared H100.", "relaxations with a learned potential, and not DFT, 2 runs (117 to 140 atoms): 1 s each on one shared H100.", "rev-vdW-DF2 relaxation of a slab in our DFT code, 9 runs (117 to 140 atoms): 170 to 3,317 s each on 16 vCPUs (AMD EPYC, Intel Xeon).", "rev-vdW-DF2 single point on a slab in our DFT code, with a search for lower electronic states, 6 runs (117 to 140 atoms): 96 to 1,395 s each on 16 vCPUs (AMD EPYC, Intel Xeon).", "a search for a fragment's poses with the learned potential PET-MAD (122 atoms): 4,320 s on 16 vCPUs (Intel Xeon).", "a search for a fragment's poses among spectators with the learned potential PET-MAD (140 atoms): 3,050 s on 16 vCPUs (Intel Xeon).", "a search for spectators' places around a held fragment with the learned potential PET-MAD (140 atoms): 201 s on 16 vCPUs (AMD EPYC).", "r²SCAN+rVV10 single point on a slab in our DFT code, with a search for lower electronic states, 3 runs (117 to 140 atoms): 424 to 494 s each on 16 vCPUs (AMD EPYC).", "optB88-vdW single point on a slab in our DFT code, with a search for lower electronic states, 3 runs (117 to 140 atoms): 104 to 159 s each on 16 vCPUs (AMD EPYC, Intel Xeon).", "RPBE single point on a slab in our DFT code, with a search for lower electronic states, 3 runs (117 to 140 atoms): 64 to 103 s each on 16 vCPUs (AMD EPYC).", "rev-vdW-DF2 force constants of an adsorbate by finite differences in our DFT code, 4 runs (140 atoms): 1,714 to 2,811 s each on 16 vCPUs (AMD EPYC, Intel Xeon).", "rev-vdW-DF2 relaxation with a molecule's height held in our DFT code, with the learned potential PET-MAD choosing the steps, 2 runs (140 atoms): 593 to 850 s each on 16 vCPUs (AMD EPYC)."]}